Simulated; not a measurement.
{"formula": "KC6OF5·2H2O", "space_group": "C2/c", "property": "electric field gradients and quadrupole couplings", "method": {"name": "r²SCAN+rVV10", "program": "dft", "known_error": "In our tests on 74 crystals, 83 quadrupole couplings of various elements lay typically 10% from the measured ones, and within 25% four times in five, though small ones can be far off."}, "notes": ["The gradients are for atoms at rest. Vzz is the tensor's principal value of largest size. A coupling is the size of eQVzz/h, for the isotope's tabulated quadrupole moment Q (Stone, IAEA, INDC(NDS)-0833, 2021). A site's number counts its element's sites in the structure's order.", "Our tests had no ²H. Where water or a CH₃, NH₃ or NH₄ group turns, a measured coupling is an average, and can be far smaller.", "The remaining notes are on the crystal's structure and ground state.", "The gap in r²SCAN+rVV10 is typically 20 to 30% too narrow, by our tests."], "caution": "Some of these results are doubtful; see the notes after them.", "structure": {"cell": {"a": 9.208, "b": 18.147, "c": 6.775, "beta": 132.77}, "sites": [["K", "4e", 0, 0.0684, 0.25], ["H", "8f", 0.1616, 0.4772, 0.7464], ["H", "8f", 0.1628, 0.4634, 0.0833], ["C", "4e", 0, 0.6471, 0.25], ["C", "4e", 0, 0.8041, 0.25], ["C", "8f", 0.0674, 0.2348, 0.6496], ["C", "8f", 0.0682, 0.311, 0.6517], ["O", "4e", 0, 0.5752, 0.25], ["O", "8f", 0.2496, 0.4895, 0.2552], ["F", "4e", 0, 0.8781, 0.25], ["F", "8f", 0.135, 0.1981, 0.5538], ["F", "8f", 0.1404, 0.3467, 0.5602]], "relaxed_in": "r²SCAN+rVV10", "starting_structure": "a calculated one from the Materials Cloud three-dimensional crystals database, as copied in the data set Massive Atomic Diversity"}, "values": {"sites": {"K": {"Vzz_1e21_V_per_m2": -1.77, "asymmetry": 0.77, "Vzz_axis": "at 24° to its shortest bond (to O)", "isotope": "39K", "quadrupole_coupling_size_MHz": 2.58, "highest_NQR_line_MHz": 1.41}, "H1": {"Vzz_1e21_V_per_m2": 3.44, "asymmetry": 0.14, "isotope": "2H", "quadrupole_coupling_size_MHz": 0.238, "highest_NQR_line_MHz": 0.186}, "H2": {"Vzz_1e21_V_per_m2": 3.57, "asymmetry": 0.13, "isotope": "2H", "quadrupole_coupling_size_MHz": 0.247, "highest_NQR_line_MHz": 0.193}, "C1": {"Vzz_1e21_V_per_m2": -1.68, "asymmetry": 0.49}, "C2": {"Vzz_1e21_V_per_m2": 4.71, "asymmetry": 0.12}, "C3": {"Vzz_1e21_V_per_m2": 4.57, "asymmetry": 0.35}, "C4": {"Vzz_1e21_V_per_m2": 4.65, "asymmetry": 0.28}, "O1": {"Vzz_1e21_V_per_m2": 14.6, "asymmetry": 0.54, "isotope": "17O", "quadrupole_coupling_size_MHz": 9.02, "highest_NQR_line_MHz": 2.58}, "O2": {"Vzz_1e21_V_per_m2": -13.5, "asymmetry": 0.84, "isotope": "17O", "quadrupole_coupling_size_MHz": 8.35, "highest_NQR_line_MHz": 2.27}, "F1": {"Vzz_1e21_V_per_m2": 29.1, "asymmetry": 0.09}, "F2": {"Vzz_1e21_V_per_m2": 28.8, "asymmetry": 0.11}, "F3": {"Vzz_1e21_V_per_m2": 28.5, "asymmetry": 0.14}}}, "ground_state": {"method": "r²SCAN+rVV10", "program": "dft", "energy_above_hull_meV_per_atom": 336, "magnetic_order": "none"}, "notes_on_the_results": {"notes": ["Where the asymmetry is near 1, Vzz's sign and axis say little."]}, "run_times": {"this_property": ["r²SCAN+rVV10 single point with electric field gradients (38 atoms, 96 k-points): 16 s on 16 vCPUs (AMD EPYC)."]}}